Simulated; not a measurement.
{"formula": "TlAg2GaTe4", "space_group": "I-4", "property": "Bader charges", "method": {"name": "r²SCAN+rVV10, with Bader's analysis of the density", "program": "our DFT code", "known_error": "In our tests on over 100 crystals, our DFT code's and VASP's mean charges of an element differed by 0.01 e in the median, and by about 0.3 e at most, in perchlorates, where our DFT code's match a calculation with all the electrons."}, "notes": ["A Bader charge is not an oxidation state: in a salt it's usually smaller, and in an alloy it also counts how the atoms share the space.", "Our own script averages the atoms' charges, and gives any maximum of the density on a bond between two like atoms of a non-metal or metalloid to those atoms.", "The values leave out spin–orbit coupling.", "The remaining notes are on the crystal's structure and ground state.", "r²SCAN+rVV10 puts Cu's and Ag's filled d levels too high, so such a compound's gap is typically 0.6 to 1.1 eV too narrow, and can close.", "With spin–orbit coupling a gap in r²SCAN+rVV10 is usually too narrow, so it needn't be nearer the real one than the gap without."], "values": {"mean_charges_e": {"Tl": 0.46, "Ag": 0.14, "Ga": 0.71, "Te": -0.36}, "mean_basin_volumes_Å3": {"Tl": 29.7, "Ag": 25.5, "Ga": 18.3, "Te": 39.9}}, "structure": {"cell": {"a": 6.408, "c": 12.586}, "sites": [["Tl", "2a", 0, 0, 0], ["Ag", "2b", 0, 0, 0.5], ["Ag", "2c", 0, 0.5, 0.25], ["Ga", "2d", 0, 0.5, 0.75], ["Te", "8g", 0.2323, 0.2519, 0.6326]], "relaxed_in": "r²SCAN+rVV10", "starting_structure": "a calculated one, made by putting other elements into a structure from the Materials Project or the Crystallography Open Database and relaxing it with the learned potential PET-OMat"}, "ground_state": {"method": "r²SCAN+rVV10", "program": "our DFT code", "energy_above_hull_meV_per_atom": 47, "magnetic_order": "none"}, "run_times": {"this_property": ["Our DFT code, r²SCAN+rVV10 single point with Bader charges (8 atoms, 144 k-points): 58 s on 4 vCPUs (Intel Xeon)."]}}